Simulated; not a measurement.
{"formula": "LaCuBi2", "space_group": "P4/nmm", "property": "optical response and colour of a metal", "method": {"name": "r²SCAN+rVV10", "program": "dft", "known_error": "In our tests on 21 metals, its reflectance near 633 nm missed the measured one by 4 percentage points in the median, but by 19 to 28 in copper, TiN and AuAl₂, and in an earlier test by 38 in VN."}, "notes": ["The spectrum is that of independent particles, without local fields or spin–orbit coupling. The free electrons' damping isn't calculated, but taken as 0.1 eV. The transitions between bands are smeared by 0.1 eV, and their lifetimes, which would smooth peaks and dips, are left out.", "A reflectance is a flat surface's at normal incidence, and the colour is that of its mirror reflection in daylight. They and ε are means over polarisations. The film is free-standing and has that mean ε, and the sunlight is AM1.5G. The sphere is far smaller than the wavelength, and a value for a range is a mean over photon energy.", "r²SCAN+rVV10 puts the filled d bands of Cu too high, so any transitions from them begin too low, in a true metal by some tenths of an eV. r²SCAN+rVV10 misplaces the f levels of La, so the transitions from or to them are unreliable.", "The lowest plasmon is taken as the first energy at which ε₁ rises through zero with an ε₂ under 2, or under 5 if that zero is sharp. The strongest peak of energy loss can lie far higher. Over 8 eV ε₁ often grazes zero, so the plasmon can be many eV wide, and another zero could have counted. Its energy hasn't been tested against measurement."], "structure": {"origin_choice": 2, "cell": {"a": 4.564, "c": 10.128}, "sites": [["La", "2c", 0.25, 0.25, 0.2386], ["Cu", "2a", 0.75, 0.25, 0], ["Bi", "2b", 0.75, 0.25, 0.5], ["Bi", "2c", 0.25, 0.25, 0.8495]], "relaxed_in": "r²SCAN+rVV10", "starting_structure": "a calculated one from the Open Quantum Materials Database"}, "values": {"unscreened_plasma_energy_of_free_electrons_eV": 4.9, "least_unscreened_plasma_energy_over_polarisations_eV": 2.19, "polarisation_of_plasmon_and_onset": "across c", "lowest_plasmon_eV": 12.74, "interband_onset_eV": null, "reflectance_percent": {"450 nm": 54, "550 nm": 49, "633 nm": 50, "650 nm": 50}, "permittivity_at_633_nm": {"ε1": 7.5, "ε2": 18}, "interband_ε2": {"0.5 eV": 43, "0.75 eV": 17, "1 eV": 12, "1.25 eV": 11, "1.5 eV": 13, "2 eV": 18, "3 eV": 17, "5 eV": 9.0}, "colour_CIELAB": {"L*": 76, "a*": 2, "b*": -4, "C*": 5}, "sunlight_absorbed_by_an_opaque_piece_percent": 45, "daylight_through_a_10_nm_film_percent": 23, "width_of_hyperbolic_range_eV": 0.0, "absorption_of_a_small_sphere_in_water_um2_per_um3": {"400 to 700 nm": 13, "700 to 1350 nm": 6.6}, "mean_interband_ε2_from_800_to_2500_nm": 16}, "ground_state": {"method": "r²SCAN+rVV10", "program": "dft", "energy_above_hull_meV_per_atom": 14, "magnetic_order": "none"}, "notes_on_the_results": {"notes": ["The free electrons' plasma energy is 4.90 eV (5.8 across c and 2.2 along c). The plasmon is given for light polarised across c, where the crystal conducts best. That polarisation's ε₁ first rises through zero at 1.51 eV, but with an ε₂ of 15 that is too damped to count as a plasmon. The lowest zero that is sharp, or has little loss, is the plasmon at 12.74 eV.", "Up to 8 eV, the mean ε₂ of the transitions between bands has a local peak of 22 at 2.5 eV. For light polarised across c, the ε₂ of the transitions between bands is already over 1 at 0.3 eV, the lowest energy that is looked at, so no onset is given. A clear window, in which it stays under 1 just above the plasmon, is looked for only where the plasmon lies under 5 eV.", "The absorption of a small sphere of it in water has no strong, clear peak between 0.5 and 5 eV, but rises to 59 μm² per μm³ by 5 eV. The sphere's plasmon needs ε₁ near −3.5 and a small ε₂.", "From 0.45 eV to 1.50 eV, ε₁ is negative for one polarisation and positive for another, and that is the widest of several such stretches. But to count as hyperbolic it has to be larger in size than ε₂ in both, and no such range is 0.05 eV wide. Within that stretch it comes nearest at 1.19 eV, where ε is −12 + 12i across c and 11 + 12i along c."]}, "run_times": {"this_property": ["r²SCAN+rVV10 single point with independent-particle optics (8 atoms, 294 k-points, 147-point k-mesh for the optics, 144 bands, k·p interpolation between the k-points): 78 s on 4 vCPUs (AMD EPYC)."]}}